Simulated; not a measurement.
{"formula": "V3CoRu2", "space_group": "P4/mmm", "property": "plasma frequency and Fermi velocity", "method": {"name": "r²SCAN", "program": "The DFT code and BoltzTraP2 26.3.1", "known_error": "In our tests on 28 metals, its plasma frequencies missed the measured ones by 13% in the median and were mostly too high, most of all in the magnets Fe and FeSn, at 1.7 and 2.6 times the measured."}, "notes": ["BoltzTraP2 interpolated the bands from 1598 irreducible k-points. The sums over the Fermi surface are at 300 K, without spin–orbit coupling. The plasma frequency is Drude's, unscreened. All electrons are taken to have one mean free path λ, which isn't calculated. Correlations that make electrons heavier are left out.", "These are the figures of the magnetic order that is given, and can change much with that order.", "The remaining notes are on the crystal's structure and ground state.", "r²SCAN puts the magnetic metals Cr, Fe and Co too low in energy beside many of their compounds, so one that has been made can seem unstable, most of all where that element is among its competing phases.", "r²SCAN can give a metal moments that are too large, or that the real one lacks, and can choose the wrong order."], "values": {"plasma_frequency_eV": 3.62, "rms_fermi_velocity_1e5_m_per_s": 2.73, "resistivity_times_mean_free_path_1e-16_ohm_m2": 12.0, "lowest_plasma_frequency_eV": 2.81, "highest_plasma_frequency_eV": 3.97, "resistivity_times_mean_free_path_along_best_axis_1e-16_ohm_m2": 9.78, "resistivity_times_mean_free_path_along_worst_axis_1e-16_ohm_m2": 21.5, "spin_polarisation_of_current_percent": 0}, "structure": {"cell": {"a": 2.971, "c": 8.81}, "sites": [["V", "1a", 0, 0, 0], ["V", "2g", 0, 0, 0.3449], ["Co", "1d", 0.5, 0.5, 0.5], ["Ru", "2h", 0.5, 0.5, 0.1722]], "relaxed_in": "r²SCAN", "starting_structure": "a calculated one from the Alexandria database"}, "ground_state": {"method": "r²SCAN", "program": "dft", "energy_above_hull_meV_per_atom": 30, "magnetic_order": "ferrimagnetic"}, "notes_on_the_results": {"notes": ["The plasma frequency is 3.97 eV in the ab plane and 2.81 along c, with a root mean square of 3.62.", "The resistivity times λ is 9.78 × 10⁻¹⁶ Ω m² in the ab plane and 21.5 along c, with a harmonic mean of 12.0.", "The mean plasma frequency is 2.56 eV for the majority spin and 2.56 eV for the minority spin, which add in squares. In these sums the two spins have 0.51 and 0.36 states per eV and atom, with root-mean-square velocities of 2.52 and 3.01 × 10⁵ m/s. With one relaxation time, the current's spin polarisation is 0%."]}, "run_times": {"this_property": ["r²SCAN single point with band energies (6 atoms, 1,152 k-points, bands at 105 k-points, spin-polarised): 23 s on 4 vCPUs (AMD EPYC).", "r²SCAN single point with band energies, 8 runs (6 atoms, 1,152 k-points, spin-polarised): from 9 s (bands at 243 k-points) to 18 s (bands at 320 k-points) on 16 vCPUs (AMD EPYC), summing to 1.9 min.", "BoltzTraP2, band interpolation and Boltzmann transport, 4 runs (6 atoms): from 7 s (15 bands, 105 irreducible k-points) to 27 s (16 bands, 1,598 irreducible k-points) on 4 vCPUs (AMD EPYC), summing to 55 s.", "Together these used 35 vCPU-minutes."]}}